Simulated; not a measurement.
{"formula": "RbGe", "space_group": "I4_1/acd", "property": "band gap", "method": {"name": "HSE06, without phonons or spin–orbit coupling, but for the values that name the coupling", "program": "dft", "known_error": "In our tests on 150 semiconductors to which it gave 1 to 4 eV, HSE06 missed the measured gap by 0.3 eV on average, and was up to about 1 eV too narrow in ionic ones."}, "notes": ["Coordinates of k are in the reciprocal axes of the conventional cell.", "The remaining notes are on the crystal's structure and ground state.", "A real form can lie above another if it is made at high pressure or temperature. DFT can also misrank two forms, as r²SCAN puts rutile above anatase, and hcp Co above bcc."], "caution": "The crystal's structure or ground state is in some doubt; see the notes after the results.", "structure": {"origin_choice": 2, "cell": {"a": 11.1, "c": 18.075}, "sites": [["Rb", "16e", 0.143, 0, 0.25], ["Rb", "16f", 0.1208, 0.3708, 0.125], ["Ge", "32g", 0.0611, 0.1513, 0.425]], "relaxed_in": "r²SCAN", "starting_structure": "a calculated one from the Materials Project"}, "values": {"band_gap_eV": 1.49, "gap_type": "indirect", "valence_top_at": "Γ", "conduction_bottom_at": "zone-boundary point k = (0.5, 0.5, 0)", "least_direct_gap_eV": 1.76, "least_direct_gap_at": "zone-boundary point k = (0.5, 0.5, 0)", "band_gap_with_spin_orbit_eV": 1.48}, "ground_state": {"method": "r²SCAN", "program": "dft", "energy_above_hull_meV_per_atom": 10, "band_gap_eV": 1.31, "magnetic_order": "none"}, "notes_on_the_results": {"notes": ["The gap with spin–orbit coupling is HSE06's, less the 0.01 eV that the coupling takes from the gap in r²SCAN on this structure.", "The remaining notes are on the crystal's structure and ground state.", "The crystal lies 10 meV per atom above another structure of this formula, a measured one (COD 8102918) in space group P-43n."]}, "run_times": {"this_property": ["HSE06 single point with band energies (32 atoms, 2×2×2 k-mesh, bands at 2 k-points): 44 s on 32 vCPUs (Intel Xeon).", "r²SCAN+SOC single point with band energies (32 atoms, 2×2×2 k-mesh, with a search for the band edges over many further k-points): 45 s on 16 vCPUs (Intel Xeon).", "Together these used 35 vCPU-minutes.", "Of these, the runs added for a study of the band edges with spin–orbit coupling (methods run: r²SCAN+SOC) used 12 vCPU-minutes.", "A calculation may also rest on runs that weren't added for it."]}}